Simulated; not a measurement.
{"formula": "Ag3TaI2F6", "space_group": "C2/m", "property": "Bader charges", "method": {"name": "r²SCAN, with Bader's analysis of the density", "program": "our DFT code", "known_error": "In our tests on over 100 crystals, our DFT code's and VASP's mean charges of an element differed by 0.01 e in the median, and by about 0.3 e at most, in perchlorates, where our DFT code's match a calculation with all the electrons."}, "notes": ["Sites are numbered by element in the order of the structure's list, and are given only where an element's atoms differ by 0.05 e or more.", "A Bader charge is not an oxidation state: in a salt it's usually smaller, and in an alloy it also counts how the atoms share the space.", "Our own script averages the atoms' charges, and gives any maximum of the density on a bond between two like atoms of a non-metal or metalloid to those atoms.", "The values leave out spin–orbit coupling.", "The remaining notes are on the crystal's structure and ground state.", "r²SCAN puts Cu's and Ag's filled d levels too high, so such a compound's gap is typically 1 to 2 eV too narrow, and can close."], "values": {"mean_charges_e": {"Ag": 0.5, "Ta": 3.28, "I": -0.24, "F": -0.71}, "charges_of_unlike_sites_e": {"Ag1": 0.55, "Ag2": 0.47}, "mean_basin_volumes_Å3": {"Ag": 23.6, "Ta": 8.7, "I": 39.9, "F": 15.8}}, "structure": {"cell": {"a": 14.233, "b": 7.379, "c": 4.848, "beta": 92.61}, "sites": [["Ag", "2a", 0, 0, 0], ["Ag", "4f", 0.25, 0.25, 0.5], ["Ta", "2d", 0, 0.5, 0.5], ["I", "4i", 0.1883, 0, 0.1265], ["F", "4i", 0.3884, 0, 0.7039], ["F", "8j", 0.0544, 0.3152, 0.732]], "relaxed_in": "r²SCAN", "starting_structure": "a calculated one from the Alexandria database"}, "ground_state": {"method": "r²SCAN", "program": "our DFT code", "energy_above_hull_meV_per_atom": 2, "magnetic_order": "none"}, "run_times": {"this_property": ["Our DFT code, r²SCAN single point with Bader charges (12 atoms, 144 k-points): 32 s on 4 vCPUs (Intel Xeon)."]}}